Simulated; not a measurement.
{"formula": "CoRu3Al4", "space_group": "I4/mmm", "property": "plasma frequency and Fermi velocity", "method": {"name": "r²SCAN", "program": "The DFT code and BoltzTraP2 26.3.1", "known_error": "In our tests on 28 metals, its plasma frequencies missed the measured ones by 13% in the median and were mostly too high, most of all in the magnets Fe and FeSn, at 1.7 and 2.6 times the measured."}, "notes": ["The sums over the Fermi surface are at 300 K, without spin–orbit coupling, averaged over magnetic domains. The plasma frequency is Drude's, unscreened. All electrons are taken to have one mean free path λ, which isn't calculated. Correlations that make electrons heavier are left out.", "These are the figures of the magnetic order that is given, and can change much with that order.", "The remaining notes are on the crystal's structure and ground state.", "r²SCAN puts the magnetic metals Cr, Fe and Co too low in energy beside many of their compounds, so one that has been made can seem unstable, most of all where that element is among its competing phases."], "caution": "Some of these results are doubtful; see the notes after them.", "structure": {"cell": {"a": 4.169, "c": 11.846}, "sites": [["Co", "2a", 0, 0, 0], ["Ru", "2b", 0, 0, 0.5], ["Ru", "4e", 0, 0, 0.2493], ["Al", "8g", 0, 0.5, 0.1232]], "relaxed_in": "r²SCAN", "starting_structure": "a calculated one from the Alexandria database"}, "values": {"plasma_frequency_eV": 5.15, "rms_fermi_velocity_1e5_m_per_s": 4.67, "resistivity_times_mean_free_path_1e-16_ohm_m2": 9.92, "lowest_plasma_frequency_eV": 5.02, "highest_plasma_frequency_eV": 5.4, "resistivity_times_mean_free_path_along_best_axis_1e-16_ohm_m2": 9.24, "resistivity_times_mean_free_path_along_worst_axis_1e-16_ohm_m2": 10.3}, "ground_state": {"method": "r²SCAN", "program": "dft", "energy_above_hull_meV_per_atom": 7, "magnetic_order": "antiferromagnetic"}, "notes_on_the_results": {"notes": ["The plasma frequency is 5.02 eV in the ab plane and 5.40 along c, with a root mean square of 5.15. On their own k-mesh, these sums have 0.60 states per eV and atom at the Fermi level.", "The resistivity times λ is 10.3 × 10⁻¹⁶ Ω m² in the ab plane and 9.24 along c, with a harmonic mean of 9.92.", "A check of the slopes at some points suggests that the interpolation makes the plasma frequency about 4% too low.", "The remaining notes are on the crystal's structure and ground state.", "Only some starts reach its moments, and DFT often gives such a metal moments that the real one lacks, so this one's may not be real."]}, "run_times": {"this_property": ["r²SCAN single point with band energies, 55 runs (16 atoms, 576 k-points, spin-polarised): from 44 s (bands at 109 k-points) to 2.2 min (bands at 485 k-points) on 16 vCPUs, summing to 66 min.", "BoltzTraP2, band interpolation and Boltzmann transport, 4 runs (16 atoms): from 9 s (24 bands, 109 irreducible k-points) to 36 s (24 bands, 2,360 irreducible k-points) on 4 vCPUs (Intel Xeon), summing to 69 s.", "BoltzTraP2, band interpolation and Boltzmann transport, 2 runs (16 atoms, 24 bands): 1.9 min (6,298 irreducible k-points) and 13 min (14,105 irreducible k-points) on 32 vCPUs.", "Together these used 26 vCPU-hours."]}}